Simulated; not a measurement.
{"formula": "Y4CoAl", "space_group": "F-43m", "property": "magnetic ordering temperature, exchange couplings and magnons", "method": {"name": "r²SCAN linear response, with a classical Monte Carlo", "program": "The DFT code and UppASD 6.0.2"}, "notes": ["The spins are turned slightly, with all the electrons free to relax, and the energy is mapped on E = −Σ J e·e over pairs of unit vectors, so a positive J favours parallel spins.", "The response is on a k-mesh of 216 points, with 252 empty bands and a smearing of 0.1 eV.", "The Curie–Weiss temperature is much rougher than an ordering temperature, and can have the wrong sign where couplings compete.", "A coupling's neighbours are the number of such pairs that an atom of its first site has, on average.", "The remaining notes are on the crystal's structure and ground state.", "r²SCAN puts the magnetic metals Cr, Fe and Co too low in energy beside many of their compounds, so one that has been made can seem unstable, most of all where that element is among its competing phases.", "r²SCAN can give a metal moments that are too large, or that the real one lacks, and can choose the wrong order."], "caution": "Some of these results are doubtful; see the notes after them.", "values": {"curie_temperature_K": 5.8, "mean_field_temperature_K": 11, "curie_weiss_temperature_K": 11, "model_keeps_the_order": true, "magnon_bandwidth_meV": 20, "mean_spins_within_spheres_μB": {"Co": 0.6}, "chief_couplings": [{"pair": "Co–Co", "distance_Å": 4.13, "neighbours": 3, "J_meV": 0.64}, {"pair": "Co–Co", "distance_Å": 5.32, "neighbours": 3, "J_meV": -0.14}, {"pair": "Co–Co", "distance_Å": 8.21, "neighbours": 12, "J_meV": 0.29}, {"pair": "Co–Co", "distance_Å": 9.45, "neighbours": 6, "J_meV": -0.29}, {"pair": "Co–Co", "distance_Å": 9.45, "neighbours": 6, "J_meV": -0.13}, {"pair": "Co–Co", "distance_Å": 10.32, "neighbours": 6, "J_meV": 0.12}, {"pair": "Co–Co", "distance_Å": 10.85, "neighbours": 6, "J_meV": -0.16}, {"pair": "Co–Co", "distance_Å": 13.59, "neighbours": 3, "J_meV": -0.13}]}, "structure": {"cell": {"a": 13.371}, "sites": [["Y", "16e", 0.0999, 0.0999, 0.0999], ["Y", "24f", 0.3109, 0, 0], ["Y", "24g", 0.5585, 0.25, 0.25], ["Co", "16e", 0.8907, 0.8907, 0.8907], ["Al", "16e", 0.327, 0.327, 0.327]], "relaxed_in": "r²SCAN", "starting_structure": "a calculated one from the Open Quantum Materials Database"}, "ground_state": {"method": "r²SCAN", "program": "dft", "energy_above_hull_meV_per_atom": 16, "magnetic_order": "ferrimagnetic", "kind_of_order_is_decided_in_this_method": false}, "notes_on_the_results": {"notes": ["In this calculation it is a metal.", "All of one atom's couplings add up to: Co +2.83 meV. The model fades them out between 7 and 14 Å, and each sum is of the faded ones, though the chief couplings are given whole.", "In the model this order is stable against every small turn, so no spiral, canting or other order lies lower.", "Moments this small change their size as they turn, which the model leaves out, so the temperatures may be wrong by a factor of two or more. Couplings that oppose this order cancel 49% of those that favour it. The Monte Carlo's figure is sensitive to errors in that share.", "The magnons are from linear spin-wave theory without anisotropy, and the long waves depend too much on distant couplings to be settled. The higher magnons would be broadened by the electrons' spin flips. The model holds these small moments at a fixed size, so its magnons may be far off.", "The remaining notes are on the crystal's structure and ground state.", "The magnetic order is undecided, since the lowest states are too close to rank with confidence."]}, "run_times": {"this_property": ["r²SCAN single point (24 atoms, 3×3×3 k-mesh, spin-polarised, light settings): 28 s on 4 vCPUs (AMD EPYC).", "r²SCAN single point with exchange couplings (24 atoms, 6×6×6 k-mesh, spin-polarised): 20 min on 32 vCPUs (AMD EPYC).", "UppASD, classical Heisenberg Monte Carlo temperature scan with the model's ground state and spin waves (4 spins and 162 couplings per cell, supercells of some thousands of spins): 25 s on 16 vCPUs (AMD EPYC).", "Together these used 11 vCPU-hours."]}}